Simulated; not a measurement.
{"property": "capture of carriers at a defect's level", "host": "zinc-blende GaP", "formula": "GaP", "space_group": "F-43m", "defect": "As on a site of Ga", "symbol": "As_Ga", "level": "(+2/+1)", "series": ["Capture at the levels of As_Ga in zinc-blende GaP", "Capture at the (+2/+1) level of As_Ga in zinc-blende GaP, alone and with a neighbouring defect", "Capture at the (+2/+1) level of defects on a site of Ga in zinc-blende GaP", "Capture at the (+2/+1) level of As on a cation's site, in several hosts"], "method": "Every value is calculated by DFT, and not measured, in our plane-wave PAW DFT code. Each is under its method's name: the screened hybrid HSE06; DD-r²SCAN, which is r²SCAN with a share of 1/ε∞ = 0.107 of unscreened exact exchange; the middle-range hybrid HISS; or plain r²SCAN, whose gap is too narrow. The cell has 216 sites, on r²SCAN's lattice, with one mean-value k-point and smooth cutoffs centred on 300 eV (HSE06 and HISS) and 390 eV (DD-r²SCAN and r²SCAN). Each charge's start came from a search of many sites, shapes and spins in r²SCAN and HSE06. HSE06 relaxed those starts. To find two states that a downhill path joins, one charge's structure is then given the other charge and relaxed. Each method relaxed both states at those spins, and followed each along the line through the minima, with closed shells kept unpolarised. Lower electronic states were searched for at both minima's structures, and not at the other points. The points take a looser SCF tolerance than the default, which moved a test's energy by under 0.2 meV. Where the carrier leaves its orbital on the defect, the difference of the two curves is extended as a straight line. Levels have Kumagai and Oba's correction (Phys. Rev. B 89, 195205), and count from that method's own band edges. The ions beyond the cell are added, as a second vibration that a point charge displaces, to the relaxation energies, Huang–Rhys factors, light, barriers and cross-sections. Cross-sections follow Alkauskas, Yan and Van de Walle (Phys. Rev. B 90, 075202), on each method's anharmonic curves. All take HSE06's electron–phonon coupling with the bands within 26 meV of the edge, uncorrected for the cell's charge, and a point charge's Sommerfeld factor at HSE06's harmonic mean mass. That analysis is by our own code. There is no spin–orbit coupling, dispersion term, vibrational entropy or narrowing of the gap by vibrations.", "lab_check": {"result": "This kind missed most of the marks that were set before it was compared with measurements. Only its levels passed. The figures are HSE06's, mostly for Si, Ge and GaN, and no gate oxide or silicon nitride was checked.", "levels": "Passed in HSE06 and DD-r²SCAN, and missed in the other two. 55 of 57 were found, and missed by 0.13 eV on average (10% of the gap), and by up to 0.67. DD-r²SCAN's missed by 0.13, HISS's by 0.18 and r²SCAN's by 0.28. Differences within a host missed by 0.14 eV, which is 90% of their mean size, though those over 0.2 eV had the right sign in 93% of pairs. The only three in oxides (Ga₂O₃ and ZnO) were all about 0.4 eV too shallow (34 to 71% of their depth). HSE06's gaps of GaN and AlN are 8% too narrow, and the other hybrids' 5 to 16% too wide. Oxides' gaps may be further off.", "relaxation_energies": "Missed. 20 were too large by 0.17 eV on average (53% of the measured mean), as an offset and not a factor, and the other hybrids' were larger still. In GaN about 0.07 eV of that comes from how the measured ones are defined. Changes within a host were good to 28%, and those over 0.1 eV had the right sign in 96% of pairs. Ten phonon energies were 37% too low, largely as they leave out the ions beyond the cell.", "light": "Missed. All 16 energies were too low, by 0.45 eV on average (17%; DD-r²SCAN's missed by 12% and HISS's by 11%) and by up to 1.3 in ZnO, though changes over 0.2 eV within a host all had the right sign. Ten widths in GaN were within 11% on average, but their order was unreliable.", "cross_sections": "Missed badly. 30 of 44 got a value. The 16 that release under three times their relaxation energy were off by a median factor of 10, and by up to 10⁵. The other 14 were off by a median factor of about 6,000, and by up to 10¹⁰ or more, nearly all too low, as were all 7 at attractive centres.", "barriers": "Missed. The cross-sections' own had a value for only 11, which missed by 0.02 eV on average, or as much as their size. Of the 16 classical barriers on the curves, 8 were under 0.1 eV, and the rest were 0.12 to 2.3 eV. So a high barrier or a small cross-section here doesn't show that the real capture is slow."}, "known_error": "A random sample, of 69 levels of 25 defects, was repeated in HSE06 in a cell about twice as large, at one k-point. In gaps over 2 eV the levels moved by 0.3% of the gap on average, the relaxation energies by 1.5% of their mean and the barriers by 5% of theirs. In narrower gaps those were 1.3%, 7% and 27%, the last mostly in a few cases. Cross-sections typically moved under twofold, but at worst by over 10⁵ (in Ge). By the later, fuller set of those repeats, about one in nine distances between the minima, and one in seven Huang–Rhys factors, moved by 10% or more. Searching 26 crossings in all coordinates changed their barriers by about 20% of their mean, and lowered 5 by over 0.1 eV. In a small cell, VASP's HSE06 repeated 172 sums of the two relaxation energies to 0.3% of their mean in the wider gaps, and to 0.5% in the narrower. In one more it ended in another electronic state, and was 55% higher. A barrier that rests on an extended curve is rough. Searching 47 defects again, with three times the random moves, found a state that was over 0.1 eV lower at 5 of their 154 stable charges (3%), all in oxides.", "definitions": "Q is the mass-weighted distance along the straight line from the higher charge's minimum (x = 0) to the lower's (x = 1). A charge's relaxation energy is its energy at the other's structure above its own minimum. Its phonon energy is from the cell's curvature along Q about that minimum, and its Huang–Rhys factor counts the phonons in its relaxation. A barrier on the curves is the least classical energy at which the two states meet, with the carrier at its band's edge. Tunnelling or a crossing off the line can make a real activation energy far lower, and a repulsive centre's field adds to it. Marcus's is (released − λ)²/4λ, for the mean relaxation energy λ, where the two are within twofold. A capture is inverted if it releases more than the final charge's relaxation energy. Light's energies are vertical ones, between the level and that band's edge. They're given where they lie in the gap and both charges keep the carrier on the defect, and don't show that it glows. A width is at half height, for a Gaussian. It takes one vibration along the line for all those in the cell, and so is narrower than they would give wherever soft and stiff ones both take part. A cross-section is for direct capture by many phonons alone, into one final structure, and is the coefficient over √(3kT/m), with the density-of-states mass. It leaves out capture through excited or hydrogen-like states, other vibrations, Auger capture and light, so a real one can be far larger. The carrier is taken to be in its band, though many oxides trap holes by themselves. A host's atom between the sites, with an empty site beside it, has sometimes just swung aside by about 1 Å, with its bonds whole. A small v is a vacancy.", "notes_with_values_in_HSE06_unless_they_name_another_method": ["Some of these results are doubtful; see the notes after them."], "band_gap_eV": {"HSE06": 2.26, "DD-r²SCAN": 2.35, "HISS": 2.54, "r²SCAN": 1.85}, "level_above_valence_band_eV": {"HSE06": 0.8, "DD-r²SCAN": 0.74, "HISS": 1.05, "r²SCAN": 0.43}, "distance_between_the_minima_u½Å": {"HSE06": 1.42, "DD-r²SCAN": 1.45, "HISS": 1.48, "r²SCAN": 1.4}, "longest_move_of_an_atom_Å": {"HSE06": 0.09, "DD-r²SCAN": 0.1, "HISS": 0.1, "r²SCAN": 0.09}, "part_of_each_relaxation_energy_from_ions_beyond_the_cell_eV": 0.02, "states": [{"charge": 2, "net_spin_μB": 0, "structure_in_HSE06": "One As lies on a 4-fold site of Ga, with 4 P at 2.35 Å.", "relaxation_energy_eV": {"HSE06": 0.24, "DD-r²SCAN": 0.24, "HISS": 0.27, "r²SCAN": 0.21}, "phonon_energy_meV": {"HSE06": 30, "DD-r²SCAN": 30, "HISS": 32, "r²SCAN": 29}, "Huang_Rhys_factor": {"HSE06": 7.5, "DD-r²SCAN": 7.6, "HISS": 8.2, "r²SCAN": 7.0}}, {"charge": 1, "net_spin_μB": 1, "structure_in_HSE06": "One As lies on a 4-fold site of Ga, with 4 P at 2.41 to 2.44 Å.", "relaxation_energy_eV": {"HSE06": 0.24, "DD-r²SCAN": 0.25, "HISS": 0.27, "r²SCAN": 0.23}, "phonon_energy_meV": {"HSE06": 30, "DD-r²SCAN": 30, "HISS": 31, "r²SCAN": 29}, "Huang_Rhys_factor": {"HSE06": 7.9, "DD-r²SCAN": 8.1, "HISS": 8.7, "r²SCAN": 7.5}}], "electron_capture": {"reaction": "As_Ga(+2) + e⁻ → As_Ga(+1)", "centre": "attractive", "energy_released_eV": {"HSE06": 1.46, "DD-r²SCAN": 1.61, "HISS": 1.49, "r²SCAN": 1.42}, "barrier_rests_on_an_extended_curve_in": "HSE06, DD-r²SCAN, HISS and r²SCAN", "Marcus's_barrier_eV": {"HSE06": 1.55, "DD-r²SCAN": 1.92, "HISS": 1.39, "r²SCAN": 1.62}, "emitted_light_eV": {"HSE06": 1.22, "DD-r²SCAN": 1.36, "HISS": 1.22, "r²SCAN": 1.19}, "its_width_at_0_K_eV": {"HSE06": 0.21, "DD-r²SCAN": 0.21, "HISS": 0.22, "r²SCAN": 0.2}, "absorbed_light_that_frees_the_carrier_eV": {"HSE06": 1.7, "DD-r²SCAN": 1.85, "HISS": 1.76, "r²SCAN": 1.63}, "doubts_on_the_cross_section": "In HSE06 the capture releases over three times its relaxation energy, where one vibration gives far too little, and other routes usually take over. An attractive centre often captures much faster through its hydrogen-like states.", "direct_multiphonon_cross_section_at_300_K_cm²": {"HSE06": "under 1e-24", "DD-r²SCAN": "under 1e-24", "HISS": "under 1e-24", "r²SCAN": "under 1e-24"}, "in_HSE06": {"coupling_eV_per_u½Å": 0.017, "coupling_taken_at": "As_Ga(+1)", "Sommerfeld_factor_at_300_K": 16.0}}, "hole_capture": {"reaction": "As_Ga(+1) + h⁺ → As_Ga(+2)", "centre": "repulsive", "energy_released_eV": {"HSE06": 0.8, "DD-r²SCAN": 0.74, "HISS": 1.05, "r²SCAN": 0.43}, "barrier_on_the_curves_eV": {"r²SCAN": 0.06}, "Marcus's_barrier_eV": {"HSE06": 0.32, "DD-r²SCAN": 0.26, "HISS": 0.56, "r²SCAN": 0.05}, "emitted_light_eV": {"HSE06": 0.56, "DD-r²SCAN": 0.51, "HISS": 0.78, "r²SCAN": 0.22}, "its_width_at_0_K_eV": {"HSE06": 0.2, "DD-r²SCAN": 0.2, "HISS": 0.21}, "absorbed_light_that_frees_the_carrier_eV": {"HSE06": 1.04, "DD-r²SCAN": 0.99, "HISS": 1.32, "r²SCAN": 0.66}, "doubts_on_the_cross_section": "In HSE06 the capture releases over three times its relaxation energy, where one vibration gives far too little, and other routes usually take over. The coupling along the line is very weak, as it is where symmetry forbids it, so other vibrations, or a band just past the edge, may carry the capture. With the coupling at As_Ga(+1) instead, HSE06 gives 1.5e-23 cm².", "direct_multiphonon_cross_section_at_300_K_cm²": {"HSE06": 6.6e-22, "DD-r²SCAN": 3.3e-21, "HISS": 1.3e-24, "r²SCAN": 1.5e-18}, "its_range_among_the_hybrids_in_decades": 3.4, "in_HSE06": {"coupling_eV_per_u½Å": 0.0023, "coupling_taken_at": "As_Ga(+2)", "Sommerfeld_factor_at_300_K": 0.043, "coefficient_at_300_K_cm³_per_s": 9.5e-15, "cross_section_cm²": {"150 K": 2e-23, "450 K": 7.3e-21}, "its_activation_energy_near_300_K_eV": 0.15}}, "agreement_between_methods": {"the_level_lies": {"in the gap's lower half": "HSE06, DD-r²SCAN, HISS and r²SCAN"}, "the_lower_barrier_on_the_curves_is": {"the hole's": "HSE06, DD-r²SCAN, HISS and r²SCAN"}, "the_electron's_capture_is": {"inverted": "HSE06, DD-r²SCAN, HISS and r²SCAN"}, "the_hole's_capture_is": {"inverted": "HSE06, DD-r²SCAN, HISS and r²SCAN"}, "range_of_λ_among_the_hybrids_as_percent_of_its_mean": 12}, "atoms_in_HSE06": {"orbital_that_takes_the_carrier": "By Löwdin's projections at x = 0.5 and one k-point, which can make like atoms differ, it has 19% on As1 (mostly s), 14% on P3 (mostly p), 14% on P2 (mostly p), 14% on P1 (mostly p) and 12% on P4 (mostly p), and 5% on the half of the atoms that is furthest from the defect.", "bonds_and_near_distances_that_change_most_Å_from_+2_to_+1": ["P3–As1 2.347 → 2.436", "P2–As1 2.347 → 2.436", "P1–As1 2.347 → 2.435", "P4–As1 2.348 → 2.415", "Ga1–P3 2.425 → 2.378", "Ga2–P2 2.425 → 2.378"], "columns": "atom | place at x = 0, in Å from the defect's middle | move to x = 1, in Å | moments at x = 0 and 1, in μB | Bader charges likewise", "nearest_atoms": ["As1 | 0.00 0.00 0.00 | 0.01 -0.01 0.01 | 0.00 0.10 | 0.26 0.36", "P1 | -1.35 -1.36 1.36 | -0.06 -0.05 0.05 | 0.00 0.15 | -0.67 -0.76", "P2 | 1.36 -1.36 -1.35 | 0.05 -0.05 -0.06 | 0.00 0.16 | -0.67 -0.76", "P3 | 1.36 1.35 1.36 | 0.05 0.07 0.05 | 0.00 0.16 | -0.67 -0.76", "P4 | -1.36 1.35 -1.36 | -0.03 0.03 -0.03 | 0.00 0.12 | -0.67 -0.76", "Ga1 | -0.05 2.75 2.75 | 0.03 0.01 0.00 | 0.00 0.01 | 0.97 0.97", "Ga2 | -0.05 -2.75 -2.75 | 0.03 0.00 -0.01 | 0.00 0.01 | 0.97 0.97"]}, "curves_in_HSE06": {"columns": "x | Q in u½Å | the cell's energy in eV above its own minimum, of As_Ga(+2) | of As_Ga(+1). Brackets mark a point that the curve leaves out, as one charge's electrons are changing their state there or before it, and a dash one that wasn't obtained.", "points": ["-3.06 | -4.35 | 2.630 | –", "-2.32 | -3.30 | 1.425 | (2.588)", "-1.58 | -2.25 | 0.622 | 1.534", "-0.80 | -1.14 | 0.151 | 0.731", "0.00 | 0.00 | 0.000 | 0.220", "0.25 | 0.36 | 0.014 | 0.123", "0.50 | 0.71 | 0.055 | 0.054", "0.75 | 1.07 | 0.121 | 0.013", "1.00 | 1.42 | 0.212 | 0.000", "1.80 | 2.57 | 0.661 | 0.135", "2.70 | 3.84 | 1.419 | 0.591", "3.64 | 5.18 | 2.480 | 1.390", "4.65 | 6.62 | (3.886) | 2.589"]}, "host_crystal": {"primitive_cell_Å": ["2.7260 -2.7260 0.0000", "-2.7260 0.0000 -2.7260", "2.7260 2.7260 0.0000"], "supercell_matrix": [[-3, -6, -3], [-3, 0, 3], [-3, 0, -3]], "nearest_image_Å": 16.4, "means_over_directions_in_r²SCAN": {"optical_permittivity": 9.38, "static_permittivity": 11.4, "mean_longitudinal_optical_phonon_meV": 49}, "masses_of_one_band_and_valley_in_HSE06": {"electron": {"density_of_states": 0.38, "harmonic_mean": 0.3}, "hole": {"density_of_states": 0.66, "harmonic_mean": 0.23}}}, "notes_on_the_results": {"notes_with_values_in_HSE06_unless_they_name_another_method": ["The search for starts, in HSE06 or r²SCAN, met a state a little under its own lowest As_Ga(+2), at this charge or another, in which the host had rearranged further or another defect had formed. That state wasn't taken as a start.", "In this host bonds that should be equal can come out slightly unequal. "]}, "run_times": ["HSE06 relaxation and search for lower electronic states in our DFT code, 3 runs (216 atoms): 26 to 29 s each on one H100.", "HSE06 in our DFT code: both charges' relaxations, the points of both curves, and the searches for lower electronic states (216 atoms): 233 s on one H100.", "HSE06 relaxation of the perfect supercell, and band edges in the primitive cell, in our DFT code (216 atoms): 12 s on one H100.", "HSE06 electron–phonon couplings with the band edges in our DFT code (216 atoms): 244 s on one H100.", "DD-r²SCAN in our DFT code: both charges' relaxations, the points of both curves, and the searches for lower electronic states (216 atoms): 400 s on one H100.", "DD-r²SCAN relaxation of the perfect supercell, and band edges in the primitive cell, in our DFT code (216 atoms): 14 s on one H100.", "HISS in our DFT code: both charges' relaxations, the points of both curves, and the searches for lower electronic states (216 atoms): 310 s on one H100.", "HISS relaxation of the perfect supercell, and band edges in the primitive cell, in our DFT code (216 atoms): 26 s on one H100.", "r²SCAN in our DFT code: both charges' relaxations, the points of both curves, and the searches for lower electronic states (216 atoms): 1,767 s on 32 vCPUs (AMD EPYC 9755).", "r²SCAN relaxation of the perfect supercell, and band edges in the primitive cell, in our DFT code (216 atoms): 40 s on 32 vCPUs (AMD EPYC 9755)."]}